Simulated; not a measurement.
{"formula": "Y3RhO", "space_group": "Cmcm", "property": "electric field gradients and quadrupole couplings", "method": {"name": "r²SCAN", "program": "dft", "known_error": "In our tests on 74 crystals, none a known magnet or with a U, 83 quadrupole couplings lay typically 10% from the measured ones, but small ones can be far off, and in four salts with nearly degenerate d orbitals Fe's Mössbauer splittings were mostly 1.6 to 3 times too large."}, "notes": ["The gradients are for atoms at rest. Vzz is the tensor's principal value of largest size. A coupling is the size of eQVzz/h, for the isotope's tabulated quadrupole moment Q (Stone, IAEA, INDC(NDS)-0833, 2021). A site's number counts its element's sites in the structure's order.", "The gradients are those of the magnetic state, whose order, uneven filling of the orbitals or slight distortion can give a site a gradient or an asymmetry that the structure's symmetry forbids. Where it makes a site's atoms differ, the largest is given. An NQR line leaves out the hyperfine field of that order, which would split it."], "caution": "Some of these results are doubtful; see the notes after them.", "structure": {"cell": {"a": 3.664, "b": 12.139, "c": 9.134}, "sites": [["Y", "4c", 0, 0.0655, 0.25], ["Y", "8f", 0, 0.3666, 0.0657], ["Rh", "4c", 0, 0.7444, 0.25], ["O", "4a", 0, 0, 0]], "relaxed_in": "r²SCAN", "starting_structure": "a calculated one from the Alexandria database"}, "values": {"sites": {"Y1": {"Vzz_1e21_V_per_m2": 3.73, "asymmetry": 0.63}, "Y2": {"Vzz_1e21_V_per_m2": 2.47, "asymmetry": 0.22}, "Rh": {"Vzz_1e21_V_per_m2": 5.64, "asymmetry": 0.11}, "O": {"Vzz_1e21_V_per_m2": 1.7, "asymmetry": 0.36, "Vzz_axis": "along a", "isotope": "17O", "quadrupole_coupling_size_MHz": 1.05, "highest_NQR_line_MHz": 0.308}}}, "ground_state": {"method": "r²SCAN", "program": "dft", "energy_above_hull_meV_per_atom": 82, "magnetic_order": "ferromagnetic", "kind_of_order_is_decided_in_this_method": false}, "notes_on_the_results": {"notes": ["By Löwdin's projections, O's p orbital along the axis of Vzz holds 1.65 electrons, and the two across it 1.68 each on average. These counts move charge from anions to cations, so they compare only between sites with like neighbours, and to about 0.03 electron. In our tests an imbalance of under 0.2 electron followed the gradient poorly.", "At Y1, Y2 and Rh, a coarser mesh of k-points may change the gradient by up to a quarter, or by 0.04 × 10²¹ V/m² where it is small.", "The remaining notes are on the crystal's structure and ground state.", "The magnetic order is undecided, since a rougher run with opposed spins, which are slight within the atomic spheres, ended near or below parallel spins and wasn't followed up. DFT often gives a metal weak moments that the real one lacks, so this one's may not be real."]}, "run_times": {"this_property": ["r²SCAN single point with electric field gradients, 2 runs (10 atoms, spin-polarised): 55 s (960 k-points) and 91 s (2,100 k-points) on 16 vCPUs (AMD EPYC).", "r²SCAN single point (10 atoms, 432 k-points, spin-polarised): 36 s on 16 vCPUs (AMD EPYC).", "Together these used 49 vCPU-minutes."]}}